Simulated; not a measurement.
{"material": "TiAl on BP(110)", "family": "semiconductors under one contact", "design": {"semiconductor": "BP", "face": "(110)", "contact": "TiAl"}, "name": "TiAl on BP(110)", "semiconductor": "BP", "semiconductor_face": "(110)", "contact": "TiAl", "contact_structure": "L1₀", "contact_space_group": "P4/mmm", "spin": "none, so any magnetic order is left out", "terminating_element": null, "segregated_element": null, "method": "Periodic cells of alternating semiconductor and contact, each with two interfaces and its own orientation of the contact, which takes the strain. The learned potential PET-MAD chose each cell's endings and arrangement. Our DFT code then relaxed all but the semiconductor's middle in r²SCAN (PAW, 480 eV). A barrier joins r²SCAN's Fermi level to the bulk's HSE06 band edges through the electrostatic potential in that middle, with spin–orbit coupling in the valence edge. It and the interface energy are means of the cell's two interfaces. The interface energy is against the bulk semiconductor and the strained contact, whose strain energy is the learned potential's, at the chemical potentials given, which are in the middle of any range that is left free, and against the pure element for any added atoms. That with no reservoir has each cell at the potentials that favour it least, of those that the two crystals allow. A relaxation has settled once its forces are under 0.12 eV/Å and the next step promises under 0.03 eV, or once they are under 0.35 eV/Å and two steps have gained under 0.03 eV.", "check_against_measurements": {"summary": "The calculated electron barriers were compared with 84 published values, for cleanly laid metals and a few silicides on 16 semiconductors, and their difference between two semiconductors under one contact was 0.42 eV off (root mean square), or 0.38 eV without two partly finished cases. Diamond, SiC, GaN and ZnO were then set aside, as their barriers had been 0.6 to 1.2 eV off in separate checks of changing the contact, and on the other eleven it was 0.30 eV off, against 0.58 eV for predicting none, with barriers that were 0.16 eV too low on average, and nearly 0.4 eV on ZnS, ZnTe and CdTe. The difference between two contacts on one III–V crystal was worse than predicting none, and so was that between two nitrides or other such compounds on Si or Ge. On Ge, counting a later comparison, six of the seven contacts that were calculated under 0.35 eV measure 0.49 to 0.60. The ordered alloys, InAs, GaSb, AlSb, AlP, BP, BAs, BeTe, CdSe, the polar faces of CdS, compound contacts on any of these but Si and Ge, hole barriers, interface energies and the effect of changing the face are unchecked.", "properties": {"electron barrier": {"bar": "missed, with an error in a change of 0.42 eV, against a bar of 0.40 and 1.50 for predicting no change, once two partly finished cases are counted", "least_change_taken_as_resolved": "0.45 eV"}}, "failed": {"a barrier's change between two contacts on one III–V crystal": "an error in a change of 0.22 eV, against a bar of 0.40 and 0.17 for predicting no change", "a barrier's change between two nitrides or other such compounds on Si or Ge": "an error in a change of 0.36 eV, against a bar of 0.40 and 0.26 for predicting no change"}}, "notes": ["every interface is clean and at 0 K; the search lets the outer 3 to 4 Å of each crystal mix, which for a reactive metal can take up most or all of the contact, as that may be only 11 Å thick", "the search is short and can miss the lowest arrangement, and the barriers have no image lowering or band bending", "the k-mesh is shifted to leave out the zone's centre, so states at a band's very edge aren't sampled; a negative barrier means that the Fermi level lies in the band, and its size is rough", "VASP supplied the band edges' small steps from the k-mesh to the true extrema, and the spin–orbit shift"], "caution": "Some of these results are doubtful; see the notes after them.", "electron_barrier_eV": 0.86, "hole_barrier_eV": 1.09, "hse06_band_gap_eV": 1.95, "interface_energy_J_per_m2": 0.91, "interface_energy_with_no_reservoir_J_per_m2": 1.59, "values_are": "means over the cells", "cells_without_a_result": 0, "barrier_standard_error_eV": 0.1, "barrier_standard_error_is": "from the 0.14 eV by which such a contact's cells usually scatter", "chemical_potentials_against_the_elements_eV": {"B": -0.48, "P": -0.48, "Ti": -0.45, "Al": -0.45}, "cells": [{"contact_face": "(110)", "contact_strains_percent": [-1.3, -3.5], "area_angstrom2": 43.6, "formula": "Al16B34P39Ti21", "electron_barrier_eV": 0.91, "hole_barrier_eV": 1.04, "interface_energy_J_per_m2": 0.96, "rough_electron_barriers_at_the_semiconductors_upper_and_lower_faces_from_the_field_in_its_middle_eV": [1.04, 0.77], "k_mesh": [6, 4, 1], "largest_force_eV_per_angstrom": 0.105, "relaxation_settled": true, "thickest_mixed_layer_angstrom": 1.2, "contact_atoms": 37, "contact_atoms_over_3.6_angstrom_from_the_semiconductors": 20, "structure_from_the_learned_potential": {"lattice_angstrom": [[3.205, 4.532, 0.0], [-6.409, 4.532, 0.0], [-1.033, -2.558, 33.153]], "species": ["Ti", "Ti", "Ti", "Ti", "Al", "Al", "Al", "Al", "Ti", "Ti", "Ti", "Ti", "P", "B", "P", "Ti", "P", "B", "B", "P", "B", "P", "B", "P", "B", "P", "B", "P", "B", "P", "B", "P", "B", "P", "B", "P", "B", "P", "B", "P", "B", "P", "B", "P", "B", "P", "B", "P", "B", "P", "B", "P", "B", "P", "B", "P", "B", "P", "B", "P", "B", "P", "B", "P", "B", "P", "B", "P", "B", "P", "B", "B", "B", "P", "P", "P", "P", "P", "B", "B", "P", "B", "P", "P", "P", "P", "Ti", "Ti", "Ti", "Ti", "Al", "Al", "Al", "Al", "Ti", "Ti", "Ti", "Ti", "Al", "Al", "Al", "Al", "Ti", "Ti", "Ti", "Ti", "Al", "Al", "Al", "Al"], "cartesian_positions_angstrom": [[-2.176, 4.283, -12.779], [0.989, 2.064, -12.754], [-0.587, 6.552, -12.728], [2.598, 4.3, -12.714], [-4.562, 4.338, -11.615], [0.096, 4.242, -11.349], [-1.468, 1.981, -11.25], [-2.906, 6.57, -11.104], [1.063, 1.698, -9.854], [-2.49, 4.149, -9.779], [2.336, 4.275, -9.729], [-0.372, 6.121, -9.27], [-4.851, 3.703, -9.366], [-1.313, 2.084, -9.006], [-0.135, 3.628, -8.895], [-3.124, 6.744, -8.292], [-1.549, 1.161, -7.267], [3.145, 4.43, -7.262], [0.06, 4.553, -7.189], [-4.898, 5.586, -7.205], [-3.199, 4.543, -7.241], [-1.551, 5.583, -7.07], [-1.592, 6.817, -5.57], [-3.199, 3.408, -5.665], [1.586, 2.242, -5.607], [-3.227, 7.91, -5.616], [-1.586, 2.29, -5.624], [0.026, 3.398, -5.606], [-3.205, 4.532, -4.006], [-1.602, 5.665, -4.006], [0.0, 0.0, -4.006], [-4.807, 5.665, -4.006], [0.0, 4.532, -4.006], [-1.602, 1.133, -4.006], [-1.602, 6.798, -2.403], [-3.205, 3.399, -2.403], [1.602, 2.266, -2.403], [-3.205, 7.931, -2.403], [-1.602, 2.266, -2.403], [0.0, 3.399, -2.403], [-3.205, 4.532, -0.801], [-1.602, 5.665, -0.801], [0.0, 0.0, -0.801], [-4.807, 5.665, -0.801], [0.0, 4.532, -0.801], [-1.602, 1.133, -0.801], [-1.602, 6.798, 0.801], [-3.205, 3.399, 0.801], [1.602, 2.266, 0.801], [-3.205, 7.931, 0.801], [-1.602, 2.266, 0.801], [0.0, 3.399, 0.801], [-3.205, 4.532, 2.403], [-1.602, 5.665, 2.403], [0.0, 0.0, 2.403], [-4.807, 5.665, 2.403], [0.0, 4.532, 2.403], [-1.602, 1.133, 2.403], [-1.602, 6.798, 4.006], [-3.205, 3.399, 4.006], [1.602, 2.266, 4.006], [-3.205, 7.931, 4.006], [-1.602, 2.266, 4.006], [0.0, 3.399, 4.006], [-3.224, 4.517, 5.616], [-1.617, 5.644, 5.604], [0.004, -0.01, 5.617], [-4.815, 5.669, 5.619], [0.008, 4.548, 5.612], [-1.587, 1.142, 5.609], [-1.583, 2.326, 7.184], [1.599, 2.281, 7.215], [-1.635, 6.758, 7.206], [-3.24, 3.346, 7.213], [0.028, 3.438, 7.234], [-3.208, 7.915, 7.243], [-1.496, 1.15, 8.705], [-1.675, 5.561, 8.767], [-3.32, 4.469, 8.772], [-6.396, 4.525, 8.79], [-4.836, 5.687, 8.82], [0.07, 4.608, 8.85], [-3.871, 3.89, 10.66], [0.521, 3.906, 10.679], [-2.176, 6.39, 10.773], [-0.93, 1.87, 10.78], [-3.275, 8.608, 11.363], [-4.734, 6.219, 11.396], [-1.706, 4.055, 11.894], [0.058, 6.237, 11.915], [0.817, 3.962, 13.291], [-4.082, 4.049, 13.293], [-2.46, 6.336, 13.312], [-0.763, 1.723, 13.316], [-1.617, 4.014, 14.665], [-0.023, 6.288, 14.669], [-3.222, 8.55, 14.669], [-4.828, 6.285, 14.68], [0.789, 4.012, 16.103], [-2.431, 6.288, 16.103], [-0.813, 1.749, 16.105], [-4.03, 4.026, 16.109], [-1.622, 4.014, 17.538], [-4.83, 6.281, 17.557], [-0.013, 6.284, 17.522], [-3.226, 8.557, 17.538], [0.77, 4.005, 18.969], [-2.422, 6.282, 18.918], [-0.822, 1.756, 18.969], [-4.023, 4.015, 18.994]]}, "structure_relaxed_in_r2scan": {"lattice_angstrom": [[3.205, 4.532, 0.0], [-6.409, 4.532, 0.0], [-0.983, -2.612, 33.176]], "species": ["Ti", "Ti", "Ti", "Ti", "Al", "Al", "Al", "Al", "Ti", "Ti", "Ti", "Ti", "P", "B", "P", "Ti", "P", "B", "B", "P", "B", "P", "B", "P", "B", "P", "B", "P", "B", "P", "B", "P", "B", "P", "B", "P", "B", "P", "B", "P", "B", "P", "B", "P", "B", "P", "B", "P", "B", "P", "B", "P", "B", "P", "B", "P", "B", "P", "B", "P", "B", "P", "B", "P", "B", "P", "B", "P", "B", "P", "B", "B", "B", "P", "P", "P", "P", "P", "B", "B", "P", "B", "P", "P", "P", "P", "Ti", "Ti", "Ti", "Ti", "Al", "Al", "Al", "Al", "Ti", "Ti", "Ti", "Ti", "Al", "Al", "Al", "Al", "Ti", "Ti", "Ti", "Ti", "Al", "Al", "Al", "Al"], "cartesian_positions_angstrom": [[-2.172, 4.315, -12.802], [0.916, 2.153, -12.793], [-0.608, 6.615, -12.711], [2.549, 4.37, -12.74], [-4.59, 4.447, -11.717], [0.084, 4.306, -11.353], [-1.479, 2.028, -11.24], [-2.995, 6.608, -11.191], [1.039, 1.722, -9.865], [-2.563, 4.205, -9.82], [2.284, 4.308, -9.702], [-0.367, 6.143, -9.237], [-4.932, 3.672, -9.549], [-1.321, 2.119, -9.003], [-0.155, 3.677, -8.908], [-3.14, 6.682, -8.343], [-1.552, 1.156, -7.26], [3.132, 4.422, -7.243], [0.041, 4.564, -7.162], [-4.907, 5.563, -7.191], [-3.196, 4.558, -7.23], [-1.557, 5.602, -7.039], [-1.583, 6.827, -5.553], [-3.197, 3.412, -5.644], [1.579, 2.228, -5.608], [-3.234, 7.905, -5.608], [-1.589, 2.29, -5.625], [0.025, 3.393, -5.603], [-3.205, 4.532, -4.006], [-1.602, 5.665, -4.006], [0.0, 0.0, -4.006], [-4.807, 5.665, -4.006], [0.0, 4.532, -4.006], [-1.602, 1.133, -4.006], [-1.602, 6.798, -2.403], [-3.205, 3.399, -2.403], [1.602, 2.266, -2.403], [-3.205, 7.931, -2.403], [-1.602, 2.266, -2.403], [0.0, 3.399, -2.403], [-3.205, 4.532, -0.801], [-1.602, 5.665, -0.801], [0.0, 0.0, -0.801], [-4.807, 5.665, -0.801], [0.0, 4.532, -0.801], [-1.602, 1.133, -0.801], [-1.602, 6.798, 0.801], [-3.205, 3.399, 0.801], [1.602, 2.266, 0.801], [-3.205, 7.931, 0.801], [-1.602, 2.266, 0.801], [0.0, 3.399, 0.801], [-3.205, 4.532, 2.403], [-1.602, 5.665, 2.403], [0.0, 0.0, 2.403], [-4.807, 5.665, 2.403], [0.0, 4.532, 2.403], [-1.602, 1.133, 2.403], [-1.602, 6.798, 4.006], [-3.205, 3.399, 4.006], [1.602, 2.266, 4.006], [-3.205, 7.931, 4.006], [-1.602, 2.266, 4.006], [0.0, 3.399, 4.006], [-3.225, 4.519, 5.612], [-1.616, 5.646, 5.603], [0.008, -0.009, 5.62], [-4.812, 5.674, 5.62], [0.01, 4.553, 5.61], [-1.583, 1.145, 5.604], [-1.578, 2.33, 7.174], [1.607, 2.287, 7.218], [-1.635, 6.757, 7.202], [-3.236, 3.346, 7.2], [0.034, 3.446, 7.223], [-3.206, 7.922, 7.24], [-1.485, 1.163, 8.694], [-1.671, 5.552, 8.77], [-3.314, 4.462, 8.764], [-6.393, 4.524, 8.811], [-4.836, 5.676, 8.812], [0.076, 4.627, 8.845], [-3.927, 3.831, 10.634], [0.536, 3.874, 10.644], [-2.171, 6.46, 10.764], [-0.845, 1.957, 10.75], [-3.309, 8.662, 11.3], [-4.698, 6.204, 11.345], [-1.743, 4.099, 11.777], [0.123, 6.202, 11.774], [0.809, 3.944, 13.239], [-4.072, 4.023, 13.246], [-2.441, 6.322, 13.272], [-0.765, 1.719, 13.273], [-1.62, 3.993, 14.61], [-0.026, 6.266, 14.601], [-3.218, 8.523, 14.611], [-4.836, 6.267, 14.627], [0.786, 3.997, 16.072], [-2.431, 6.266, 16.068], [-0.816, 1.732, 16.069], [-4.026, 4.01, 16.071], [-1.628, 4.002, 17.49], [-4.829, 6.265, 17.518], [-0.018, 6.27, 17.443], [-3.223, 8.542, 17.484], [0.769, 3.991, 18.928], [-2.414, 6.272, 18.882], [-0.813, 1.762, 18.922], [-4.022, 3.995, 18.993]]}}, {"contact_face": "(001)", "contact_strains_percent": [-1.3, -6.9], "area_angstrom2": 43.6, "formula": "Al18B36P36Ti24", "electron_barrier_eV": 0.81, "hole_barrier_eV": 1.13, "interface_energy_J_per_m2": 0.86, "k_mesh": [6, 4, 1], "largest_force_eV_per_angstrom": 0.078, "relaxation_settled": true, "thickest_mixed_layer_angstrom": 0.0, "contact_atoms": 42, "contact_atoms_over_3.6_angstrom_from_the_semiconductors": 30, "structure_from_the_learned_potential": {"lattice_angstrom": [[3.205, 4.532, 0.0], [-6.409, 4.532, 0.0], [0.519, 0.753, 34.252]], "species": ["Al", "Al", "Al", "Al", "Al", "Al", "Ti", "Ti", "Ti", "Ti", "Ti", "Ti", "P", "B", "B", "P", "P", "B", "P", "P", "B", "B", "P", "B", "B", "P", "B", "P", "B", "P", "B", "P", "B", "P", "B", "P", "B", "P", "B", "P", "B", "P", "B", "P", "B", "P", "B", "P", "B", "P", "B", "P", "B", "P", "B", "P", "B", "P", "B", "P", "B", "P", "B", "P", "B", "P", "B", "P", "B", "P", "B", "P", "B", "P", "B", "B", "P", "P", "B", "P", "P", "B", "B", "P", "Ti", "Ti", "Ti", "Ti", "Ti", "Ti", "Al", "Al", "Al", "Al", "Al", "Al", "Ti", "Ti", "Ti", "Ti", "Ti", "Ti", "Al", "Al", "Al", "Al", "Al", "Al", "Ti", "Ti", "Ti", "Ti", "Ti", "Ti"], "cartesian_positions_angstrom": [[-3.623, 7.198, -12.95], [0.383, 3.968, -12.938], [-3.205, 3.333, -12.875], [-1.604, 5.6, -12.824], [-5.254, 5.059, -12.762], [-1.196, 1.59, -12.748], [-1.751, 7.708, -10.834], [-1.472, 3.475, -10.808], [1.628, 3.372, -10.712], [-3.378, 5.515, -10.603], [0.147, 5.705, -10.565], [0.005, 1.054, -10.043], [-3.217, 3.454, -8.926], [-1.587, 6.701, -8.85], [-1.616, 2.287, -8.833], [0.016, 3.47, -8.841], [-3.194, 7.877, -8.828], [-4.792, 6.759, -8.785], [-1.602, 1.157, -7.238], [-1.596, 5.654, -7.233], [-3.206, 4.527, -7.222], [0.006, 0.015, -7.217], [-4.801, 5.66, -7.208], [0.01, 4.546, -7.185], [-1.604, 6.795, -5.618], [-3.206, 3.396, -5.618], [1.603, 2.271, -5.6], [-3.204, 7.935, -5.612], [-1.593, 2.277, -5.608], [0.008, 3.404, -5.601], [-3.205, 4.532, -4.006], [-1.602, 5.665, -4.006], [0.0, 0.0, -4.006], [-4.807, 5.665, -4.006], [0.0, 4.532, -4.006], [-1.602, 1.133, -4.006], [-1.602, 6.798, -2.403], [-3.205, 3.399, -2.403], [1.602, 2.266, -2.403], [-3.205, 7.931, -2.403], [-1.602, 2.266, -2.403], [0.0, 3.399, -2.403], [-3.205, 4.532, -0.801], [-1.602, 5.665, -0.801], [0.0, 0.0, -0.801], [-4.807, 5.665, -0.801], [0.0, 4.532, -0.801], [-1.602, 1.133, -0.801], [-1.602, 6.798, 0.801], [-3.205, 3.399, 0.801], [1.602, 2.266, 0.801], [-3.205, 7.931, 0.801], [-1.602, 2.266, 0.801], [0.0, 3.399, 0.801], [-3.205, 4.532, 2.403], [-1.602, 5.665, 2.403], [0.0, 0.0, 2.403], [-4.807, 5.665, 2.403], [0.0, 4.532, 2.403], [-1.602, 1.133, 2.403], [-1.602, 6.798, 4.006], [-3.205, 3.399, 4.006], [1.602, 2.266, 4.006], [-3.205, 7.931, 4.006], [-1.602, 2.266, 4.006], [0.0, 3.399, 4.006], [-3.201, 4.541, 5.608], [-1.6, 5.668, 5.6], [-0.006, -0.004, 5.618], [-4.812, 5.662, 5.618], [-0.005, 4.536, 5.6], [-1.607, 1.135, 5.612], [-1.601, 6.809, 7.185], [-0.002, 3.39, 7.209], [-1.605, 2.278, 7.217], [1.593, 2.26, 7.223], [-3.205, 7.917, 7.232], [-3.213, 3.418, 7.238], [0.003, 4.49, 8.785], [1.602, 5.607, 8.829], [-1.597, 5.73, 8.841], [-3.232, 4.547, 8.833], [-3.201, 8.965, 8.85], [-4.831, 5.716, 8.926], [-1.609, 3.319, 10.041], [-4.675, 3.441, 10.569], [1.422, 3.255, 10.599], [0.018, 5.646, 10.714], [-3.086, 5.74, 10.807], [-0.156, 0.915, 10.835], [-2.812, 3.846, 12.747], [-0.459, 2.787, 12.766], [-3.218, 7.868, 12.824], [-4.814, 5.602, 12.876], [-1.236, 6.227, 12.939], [1.169, 4.931, 12.952], [1.34, 2.996, 15.017], [-3.001, 5.926, 14.975], [-0.837, 4.432, 14.993], [-0.238, 0.73, 14.965], [-4.585, 3.66, 15.016], [-2.432, 2.195, 14.998], [1.043, 4.834, 17.125], [-3.215, 7.876, 17.127], [-1.107, 6.325, 17.128], [-0.56, 2.566, 17.126], [-4.823, 5.602, 17.129], [-2.705, 4.066, 17.125], [1.31, 2.935, 19.246], [-2.94, 6.008, 19.241], [-0.872, 4.409, 19.283], [-0.287, 0.698, 19.267], [-4.521, 3.744, 19.278], [-2.454, 2.142, 19.231]]}, "structure_relaxed_in_r2scan": {"lattice_angstrom": [[3.205, 4.532, 0.0], [-6.409, 4.532, 0.0], [0.532, 0.757, 34.204]], "species": ["Al", "Al", "Al", "Al", "Al", "Al", "Ti", "Ti", "Ti", "Ti", "Ti", "Ti", "P", "B", "B", "P", "P", "B", "P", "P", "B", "B", "P", "B", "B", "P", "B", "P", "B", "P", "B", "P", "B", "P", "B", "P", "B", "P", "B", "P", "B", "P", "B", "P", "B", "P", "B", "P", "B", "P", "B", "P", "B", "P", "B", "P", "B", "P", "B", "P", "B", "P", "B", "P", "B", "P", "B", "P", "B", "P", "B", "P", "B", "P", "B", "B", "P", "P", "B", "P", "P", "B", "B", "P", "Ti", "Ti", "Ti", "Ti", "Ti", "Ti", "Al", "Al", "Al", "Al", "Al", "Al", "Ti", "Ti", "Ti", "Ti", "Ti", "Ti", "Al", "Al", "Al", "Al", "Al", "Al", "Ti", "Ti", "Ti", "Ti", "Ti", "Ti"], "cartesian_positions_angstrom": [[-3.65, 7.185, -12.965], [0.389, 4.0, -12.954], [-3.231, 3.336, -12.863], [-1.623, 5.595, -12.833], [-5.286, 5.027, -12.771], [-1.194, 1.649, -12.752], [-1.794, 7.716, -10.82], [-1.473, 3.516, -10.783], [1.638, 3.399, -10.726], [-3.43, 5.492, -10.663], [0.16, 5.76, -10.602], [0.021, 1.083, -9.987], [-3.239, 3.473, -8.925], [-1.593, 6.68, -8.856], [-1.632, 2.289, -8.827], [0.029, 3.49, -8.839], [-3.203, 7.863, -8.797], [-4.784, 6.746, -8.784], [-1.608, 1.167, -7.231], [-1.598, 5.646, -7.225], [-3.209, 4.521, -7.216], [-0.003, 0.011, -7.216], [-4.805, 5.655, -7.206], [0.013, 4.542, -7.179], [-1.606, 6.793, -5.617], [-3.206, 3.393, -5.613], [1.601, 2.265, -5.602], [-3.208, 7.932, -5.611], [-1.597, 2.272, -5.603], [0.007, 3.4, -5.598], [-3.205, 4.532, -4.006], [-1.602, 5.665, -4.006], [0.0, 0.0, -4.006], [-4.807, 5.665, -4.006], [0.0, 4.532, -4.006], [-1.602, 1.133, -4.006], [-1.602, 6.798, -2.403], [-3.205, 3.399, -2.403], [1.602, 2.266, -2.403], [-3.205, 7.931, -2.403], [-1.602, 2.266, -2.403], [0.0, 3.399, -2.403], [-3.205, 4.532, -0.801], [-1.602, 5.665, -0.801], [0.0, 0.0, -0.801], [-4.807, 5.665, -0.801], [0.0, 4.532, -0.801], [-1.602, 1.133, -0.801], [-1.602, 6.798, 0.801], [-3.205, 3.399, 0.801], [1.602, 2.266, 0.801], [-3.205, 7.931, 0.801], [-1.602, 2.266, 0.801], [0.0, 3.399, 0.801], [-3.205, 4.532, 2.403], [-1.602, 5.665, 2.403], [0.0, 0.0, 2.403], [-4.807, 5.665, 2.403], [0.0, 4.532, 2.403], [-1.602, 1.133, 2.403], [-1.602, 6.798, 4.006], [-3.205, 3.399, 4.006], [1.602, 2.266, 4.006], [-3.205, 7.931, 4.006], [-1.602, 2.266, 4.006], [0.0, 3.399, 4.006], [-3.199, 4.537, 5.604], [-1.596, 5.665, 5.598], [-0.004, -0.006, 5.618], [-4.809, 5.659, 5.614], [-0.002, 4.529, 5.603], [-1.606, 1.133, 5.612], [-1.59, 6.805, 7.18], [0.002, 3.387, 7.209], [-1.605, 2.275, 7.219], [1.598, 2.253, 7.217], [-3.199, 7.911, 7.228], [-3.211, 3.431, 7.233], [0.024, 4.476, 8.788], [1.605, 5.593, 8.802], [-1.571, 5.754, 8.842], [-3.234, 4.553, 8.829], [-3.195, 8.943, 8.86], [-4.841, 5.738, 8.928], [-1.584, 3.345, 9.989], [-4.64, 3.49, 10.605], [1.386, 3.224, 10.668], [0.032, 5.656, 10.732], [-3.075, 5.78, 10.782], [-0.188, 0.917, 10.828], [-2.795, 3.908, 12.761], [-0.479, 2.753, 12.774], [-3.216, 7.87, 12.84], [-4.817, 5.62, 12.87], [-1.215, 6.266, 12.961], [1.158, 4.922, 12.973], [1.362, 3.024, 15.023], [-2.999, 5.922, 14.983], [-0.854, 4.426, 14.986], [-0.235, 0.757, 14.968], [-4.604, 3.663, 15.016], [-2.44, 2.199, 15.005], [1.04, 4.843, 17.106], [-3.214, 7.898, 17.11], [-1.114, 6.32, 17.105], [-0.562, 2.574, 17.105], [-4.82, 5.616, 17.11], [-2.712, 4.065, 17.107], [1.31, 2.949, 19.197], [-2.93, 6.027, 19.207], [-0.882, 4.396, 19.25], [-0.276, 0.722, 19.236], [-4.523, 3.758, 19.225], [-2.48, 2.133, 19.191]]}}], "notes_on_the_results": {"notes": ["in cell 1 the two interfaces together are rich in the semiconductor's anions, as the search could choose among a face's endings and add atoms; a real contact with fewer to draw on could have another barrier", "the search could add or remove atoms at the chemical potentials given, as if from a reservoir, and the interface energy includes what that gained; had the two crystals been their only source, with pure elements left over, the same cells would give 1.59 J/m², or less if those elements reacted in turn"]}, "run_times": ["structure search with the learned potential PET-MAD, 2 runs (110 to 114 atoms): 734 to 824 s each on 16 vCPUs (AMD EPYC).", "r²SCAN relaxation in our DFT code, 2 runs (110 to 114 atoms): 78 to 136 s each on 16 vCPUs (Intel Xeon).", "r²SCAN single point in our DFT code (110 atoms): 454 s on 16 vCPUs (Intel Xeon).", "r²SCAN single point in our DFT code (114 atoms): 89 s on 16 vCPUs (AMD EPYC)."]}